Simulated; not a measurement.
{"molecule": "FeCpCl(CO)2", "what": "How dicarbonylchloro(cyclopentadienyl)iron ionises, takes up an electron and breaks into ions, in the gas", "formula": "C7H5ClFeO2", "ligands": {"Cp": "cyclopentadienyl", "CO": "carbonyl"}, "about": "Each species is calculated as one molecule in vacuum, in its lowest form found. Molecules are chosen to fill series, and some have never been made.", "series": ["The ions of MCpCl(CO)2, in the gas", "The ions of FeCp(CO)2X, in the gas", "The ions of FeCpCl(CO)ₙ, in the gas", "Ions by the loss of Cp from MCpCl(CO)2, in the gas", "Ions by the loss of Cp from FeCp(CO)2X, in the gas", "Ions by the loss of Cp from FeCpCl(CO)ₙ, in the gas", "Ions by the loss of Cl from MCpCl(CO)2, in the gas", "Ions by the loss of X from FeCp(CO)2X, in the gas", "Ions by the loss of Cl from FeCpCl(CO)ₙ, in the gas", "Ions by the loss of CO from MCpCl(CO)2, in the gas", "Ions by the loss of CO from FeCp(CO)2X, in the gas"], "method": {"program": "PySCF 2.15.1, with density fitting. Our own code converges most of its orbitals, by direct minimisation, moves the atoms, and does some of its sums in a faster order.", "structures": "Relaxed in ωB97X-D3(BJ) and def2-TZVP (def2-SVP on C and H past 12 atoms), with core potentials beyond Kr, and with diffuse s and p functions for an anion. Differences of its forces gave the harmonic vibrations. Hirshfeld's charges and spins rest on spherical, spin-restricted Hartree–Fock atoms in their ground configurations, with fractional fillings.", "search": "A neutral's shapes, conformers and spins were searched with the learned potential OrbMol-v2, and then with DFT. Each ion was relaxed in its likely spins, first in def2-SVP, from the neutral's structure, from forms that the potential proposed and, with up to 8 atoms, from stretched and bent ones. It's the lowest form that any start reached, even if its bonds changed. Other isomers weren't searched for, and may lie lower.", "energies": "Differences of single points on those structures, with all electrons and scalar relativity (X2C), in x2c-TZVPPall with diffuse s, p and d functions (on H, x2c-TZVPall with a diffuse s). Each electronic state is the lowest found in ωB97X-D3(BJ), and the other methods start from it. Open shells are unrestricted, and so is a singlet where that was found to lower it. The main method is ωB97M-V, whose VV10 term is added after convergence, and B2GP-PLYP is a double hybrid. Each species has the spin that is lowest in ωB97M-V, unless all three other functionals put another lower. PBE0, and r²SCAN more so, tend to spread a hole or an extra electron too widely, which makes such ions too stable. An anion counts only if it holds its electron, in ωB97M-V and at its own structure, since the energy of one that doesn't depends on the basis.", "shared_terms": "Every method's value includes the same spin–orbit shift, from two-component X2C with Boettger's screening, in a split-valence basis, with 30% exact and 70% non-collinear Slater exchange, whose spin part is scaled where a transition metal's spin would otherwise change. In tests that scaling itself lowered a state by up to 0.14 eV (2% of an ionisation energy), and which states had it isn't recorded. The shift can also miss much of a degenerate level's lowering, which matters most in small radicals of heavy metals. Adiabatic values and thresholds are for 0 K, with the same unscaled zero-point energies. Vertical ones have none. An affinity is positive where the anion lies below the neutral.", "neutrals_whose_search_was_refined_in_PBE0-D3(BJ)_in_dft": ["FeCpCl(CO)2", "FeCl(CO)2", "Cp", "FeCp(CO)2", "FeCpCl(CO)", "CO"]}, "checks_against_measurements": ["On 24 measured vertical ionisation energies of transition metals' compounds (d⁰ and d¹⁰ halides and oxides, metallocenes and two carbonyls), ωB97M-V is off by a mean of 0.22 eV (2.3%), which passes the limit of 5% that was set beforehand, as do its trends. It had no case like this one, so this counts as unchecked.", "On 23 measured adiabatic ionisation energies of transition metals' compounds (small oxides, carbonyls, Cp compounds and three monofluorides), ωB97M-V is off by a mean of 0.22 eV (2.9%), which passes the limit of 5% that was set beforehand, as do its trends. It had no case like this one, so this counts as unchecked.", "On 36 measured adiabatic electron affinities of transition metals' compounds (mostly oxides and carbonyls, with only two halides), ωB97M-V is off by a mean of 0.20 eV (9.8%), which passes the limit of 12% that was set beforehand, as do its trends. It had no case like this one, so this counts as unchecked.", "On 14 measured vertical detachment energies (two thirds of them of metal halides' closed-shell anions), ωB97M-V is off by a mean of 0.13 eV (2.7%), but that is too few to judge. It gave no value for 1 more. Its mean signed error is -2.0%, and its largest is 0.22 eV. Its differences between related molecules are 17% off, and 5 of the 5 that are clearly not zero have the right sign. The other methods' mean errors are PBE0-D3(BJ) 11.1% on 14, r²SCAN-D4 15.0% on 14, B2GP-PLYP-D3(BJ) 5.4% on 14, CCSD(T) 1.2% on 14.", "On 16 measured thresholds of dissociative ionisation (of halomethanes, three hydrides and three carbonyls), ωB97M-V is off by a mean of 0.25 eV (2.1%), which passes the limit of 3% that was set beforehand, as do its trends. It had no case like this one, so this counts as unchecked.", "Vertical affinities and the other thresholds have no check of their own."], "check_of_the_search": "120 of these molecules, of up to 25 atoms, were drawn at random and calculated again from other starts, with twice the search. Of 63 main-group ones, 59 kept their ionisation energies and adiabatic affinity within 0.05 eV (about 0.5% of an ionisation energy), and in 1 a value changed by over 0.2 eV or only one search found the ion. Of 57 with a transition metal, 54 kept their ionisation energies and adiabatic affinity within 0.05 eV (about 0.5% of an ionisation energy), and in none a value changed by over 0.2 eV or only one search found the ion.", "check_in_a_second_code": "Psi4 1.11 repeated ωB97M-V's single points for 56 small molecules drawn at random, from its own first guess and with no search for the electronic state. Of 99 adiabatic ionisation energies and affinities, 88 agree within 0.02 eV (about 0.2% of an ionisation energy, or 1% of an affinity), and 9 differ by over 0.1 eV. In 8 of those Psi4's total energies are the higher, as they would be if it stopped in a higher state. The median difference is 0.3 meV. ", "doubts": ["Some of these results are doubtful; see the notes after them."], "ionisation": {"vertical_ionisation_energy": {"eV": {"ωB97M-V": 7.94, "PBE0-D3(BJ)": 7.8, "r²SCAN-D4": 7.81, "B2GP-PLYP-D3(BJ)": 7.82}, "agreement": "They agree on its sign, and span 0.14 eV (2% of ωB97M-V's).", "of_which_eV": {"spin–orbit": 0.0}}, "adiabatic_ionisation_energy": {"eV": {"ωB97M-V": 7.61, "PBE0-D3(BJ)": 7.56, "r²SCAN-D4": 7.69, "B2GP-PLYP-D3(BJ)": 7.66}, "agreement": "They agree on its sign, and span 0.13 eV (2% of ωB97M-V's).", "of_which_eV": {"zero-point": 0.0, "spin–orbit": 0.0}}, "the_ion's_relaxation_from_the_neutral's_structure_in_ωB97M-V_eV": -0.33, "the_orbital_that_is_emptied_in_ωB97M-V": {"percent_on": {"Fe 3d": 74, "Cl 3p": 13, "C 2p": 9}, "rms_radius_Å": 1.4, "without_that_electron_it_is_a": "doublet"}}, "attachment": {"vertical_electron_affinity": {"eV": {"ωB97M-V": 0.59, "PBE0-D3(BJ)": 0.79, "r²SCAN-D4": 0.75, "B2GP-PLYP-D3(BJ)": 0.67}, "agreement": "They agree on its sign, and span 0.20 eV (34% of ωB97M-V's).", "of_which_eV": {"spin–orbit": 0.0}}, "adiabatic_electron_affinity": {"eV": {"ωB97M-V": 1.34, "PBE0-D3(BJ)": 1.49, "r²SCAN-D4": 1.52, "B2GP-PLYP-D3(BJ)": 1.32}, "agreement": "They agree on its sign, and span 0.20 eV (15% of ωB97M-V's).", "of_which_eV": {"zero-point": 0.09, "spin–orbit": 0.0}}, "anion's_vertical_detachment_energy": {"eV": {"ωB97M-V": 2.04, "PBE0-D3(BJ)": 2.17, "r²SCAN-D4": 2.07, "B2GP-PLYP-D3(BJ)": 2.1}, "agreement": "They agree on its sign, and span 0.13 eV (6% of ωB97M-V's).", "of_which_eV": {"spin–orbit": 0.0}}, "the_ion's_relaxation_from_the_neutral's_structure_in_ωB97M-V_eV": -0.66, "the_extra_electron's_orbital_in_the_relaxed_anion_in_ωB97M-V": {"percent_on": {"Fe 3d": 66, "C 2p": 16, "Cl 3p": 12}, "rms_radius_Å": 1.6, "without_that_electron_it_is_a": "singlet"}}, "breaking": {"a_threshold_is": "The least energy that an electron has to bring, for two parts at rest in their lowest forms. An ion can appear later than that, since no barrier or rate of breaking is calculated, and attachment happens only at the molecule's resonances, which aren't calculated either. A negative threshold means that the step gives out energy. To break a bond into neutrals or an ion pair, an electron usually has to excite the molecule first, which can take several eV more than the energy given. Only the breaks that are listed were calculated, and another, such as one within a ligand or the loss of H2 or HX, may need less.", "breaks": [{"parts": [{"species": "FeCl(CO)2", "name": "dicarbonylchloroiron", "spins": {"FeCl(CO)2": "quartet", "FeCl(CO)2⁺": "quintet", "FeCl(CO)2⁻": "triplet"}, "in_ωB97M-V_eV": {"adiabatic ionisation energy": 7.7, "adiabatic electron affinity": 1.81}}, {"species": "Cp", "name": "cyclopentadienyl radical", "spins": {"Cp": "doublet", "Cp⁺": "triplet", "Cp⁻": "singlet"}, "in_ωB97M-V_eV": {"adiabatic ionisation energy": 8.32, "adiabatic electron affinity": 1.78}}], "thresholds": [{"bond dissociation energy at 0 K": "FeCpCl(CO)2 → FeCl(CO)2 + Cp", "eV": {"ωB97M-V": 2.63, "PBE0-D3(BJ)": 2.47, "r²SCAN-D4": 3.07, "B2GP-PLYP-D3(BJ)": 3.33}, "agreement": "They agree on its sign, and span 0.86 eV (33% of ωB97M-V's).", "of_which_eV": {"zero-point": -0.3, "spin–orbit": 0.0}}, {"dissociative ionisation": "e⁻ + FeCpCl(CO)2 → FeCl(CO)2⁺ + Cp + 2 e⁻", "eV": {"ωB97M-V": 10.32, "PBE0-D3(BJ)": 10.35, "r²SCAN-D4": 11.33, "B2GP-PLYP-D3(BJ)": 11.02}, "agreement": "They agree on its sign, and span 1.01 eV (10% of ωB97M-V's).", "of_which_eV": {"zero-point": -0.29, "spin–orbit": 0.0}, "dissociation_energy_of_FeCpCl(CO)2⁺_into_these_in_ωB97M-V_eV": 2.72}, {"dissociative ionisation": "e⁻ + FeCpCl(CO)2 → FeCl(CO)2 + Cp⁺ + 2 e⁻", "eV": {"ωB97M-V": 10.94, "PBE0-D3(BJ)": 10.72, "r²SCAN-D4": 11.26, "B2GP-PLYP-D3(BJ)": 11.51}, "agreement": "They agree on its sign, and span 0.79 eV (7% of ωB97M-V's).", "of_which_eV": {"zero-point": -0.22, "spin–orbit": 0.0}, "dissociation_energy_of_FeCpCl(CO)2⁺_into_these_in_ωB97M-V_eV": 3.34}, {"dissociative attachment": "e⁻ + FeCpCl(CO)2 → FeCl(CO)2⁻ + Cp", "eV": {"ωB97M-V": 0.81, "PBE0-D3(BJ)": 0.42, "r²SCAN-D4": 0.54, "B2GP-PLYP-D3(BJ)": 1.41}, "agreement": "They agree on its sign, and span 0.99 eV (122% of ωB97M-V's).", "of_which_eV": {"zero-point": -0.29, "spin–orbit": 0.0}, "dissociation_energy_of_FeCpCl(CO)2⁻_into_these_in_ωB97M-V_eV": 2.15}, {"dissociative attachment": "e⁻ + FeCpCl(CO)2 → FeCl(CO)2 + Cp⁻", "eV": {"ωB97M-V": 0.84, "PBE0-D3(BJ)": 0.74, "r²SCAN-D4": 1.38, "B2GP-PLYP-D3(BJ)": 1.49}, "agreement": "They agree on its sign, and span 0.75 eV (89% of ωB97M-V's).", "of_which_eV": {"zero-point": -0.29, "spin–orbit": 0.0}, "dissociation_energy_of_FeCpCl(CO)2⁻_into_these_in_ωB97M-V_eV": 2.18}, {"ion pair": "e⁻ + FeCpCl(CO)2 → FeCl(CO)2⁺ + Cp⁻ + e⁻", "eV": {"ωB97M-V": 8.54, "PBE0-D3(BJ)": 8.61, "r²SCAN-D4": 9.64, "B2GP-PLYP-D3(BJ)": 9.18}, "agreement": "They agree on its sign, and span 1.10 eV (13% of ωB97M-V's).", "of_which_eV": {"zero-point": -0.29, "spin–orbit": 0.0}}]}, {"parts": [{"species": "FeCp(CO)2", "name": "dicarbonyl(cyclopentadienyl)iron", "spins": {"FeCp(CO)2": "doublet", "FeCp(CO)2⁺": "triplet", "FeCp(CO)2⁻": "singlet"}, "in_ωB97M-V_eV": {"adiabatic ionisation energy": 6.82, "adiabatic electron affinity": 1.02}}, {"species": "Cl", "name": "chlorine atom", "spins": {"Cl": "doublet", "Cl⁺": "triplet", "Cl⁻": "singlet"}, "in_ωB97M-V_eV": {"adiabatic ionisation energy": 12.99, "adiabatic electron affinity": 3.59}}], "thresholds": [{"bond dissociation energy at 0 K": "FeCpCl(CO)2 → FeCp(CO)2 + Cl", "eV": {"ωB97M-V": 3.08, "PBE0-D3(BJ)": 2.87, "r²SCAN-D4": 2.98, "B2GP-PLYP-D3(BJ)": 2.78}, "agreement": "They agree on its sign, and span 0.30 eV (10% of ωB97M-V's).", "of_which_eV": {"zero-point": -0.07, "spin–orbit": -0.04}}, {"dissociative ionisation": "e⁻ + FeCpCl(CO)2 → FeCp(CO)2⁺ + Cl + 2 e⁻", "eV": {"ωB97M-V": 9.9, "PBE0-D3(BJ)": 9.87, "r²SCAN-D4": 10.39, "B2GP-PLYP-D3(BJ)": 10.29}, "agreement": "They agree on its sign, and span 0.52 eV (5% of ωB97M-V's).", "of_which_eV": {"zero-point": -0.08, "spin–orbit": -0.04}, "dissociation_energy_of_FeCpCl(CO)2⁺_into_these_in_ωB97M-V_eV": 2.29}, {"dissociative ionisation": "e⁻ + FeCpCl(CO)2 → FeCp(CO)2 + Cl⁺ + 2 e⁻", "eV": {"ωB97M-V": 16.06, "PBE0-D3(BJ)": 15.84, "r²SCAN-D4": 16.01, "B2GP-PLYP-D3(BJ)": 15.66}, "agreement": "They agree on its sign, and span 0.40 eV (2% of ωB97M-V's).", "of_which_eV": {"zero-point": -0.07, "spin–orbit": -0.01}, "dissociation_energy_of_FeCpCl(CO)2⁺_into_these_in_ωB97M-V_eV": 8.46}, {"dissociative attachment": "e⁻ + FeCpCl(CO)2 → FeCp(CO)2⁻ + Cl", "eV": {"ωB97M-V": 2.05, "PBE0-D3(BJ)": 1.75, "r²SCAN-D4": 1.58, "B2GP-PLYP-D3(BJ)": 0.05}, "agreement": "They leave its sign open, as one is within 0.05 eV of zero, and span 2.00 eV (98% of ωB97M-V's).", "of_which_eV": {"zero-point": -0.11, "spin–orbit": -0.04}, "dissociation_energy_of_FeCpCl(CO)2⁻_into_these_in_ωB97M-V_eV": 3.39}, {"dissociative attachment": "e⁻ + FeCpCl(CO)2 → FeCp(CO)2 + Cl⁻", "eV": {"ωB97M-V": -0.51, "PBE0-D3(BJ)": -0.65, "r²SCAN-D4": -0.59, "B2GP-PLYP-D3(BJ)": -0.73}, "agreement": "They agree on its sign, and span 0.22 eV (43% of ωB97M-V's).", "of_which_eV": {"zero-point": -0.07, "spin–orbit": 0.0}, "dissociation_energy_of_FeCpCl(CO)2⁻_into_these_in_ωB97M-V_eV": 0.83}, {"ion pair": "e⁻ + FeCpCl(CO)2 → FeCp(CO)2⁺ + Cl⁻ + e⁻", "eV": {"ωB97M-V": 6.31, "PBE0-D3(BJ)": 6.35, "r²SCAN-D4": 6.81, "B2GP-PLYP-D3(BJ)": 6.78}, "agreement": "They agree on its sign, and span 0.50 eV (8% of ωB97M-V's).", "of_which_eV": {"zero-point": -0.08, "spin–orbit": 0.0}}]}, {"parts": [{"species": "FeCpCl(CO)", "name": "carbonylchloro(cyclopentadienyl)iron", "spins": {"FeCpCl(CO)": "triplet", "FeCpCl(CO)⁺": "quartet", "FeCpCl(CO)⁻": "quartet"}, "in_ωB97M-V_eV": {"adiabatic ionisation energy": 7.6, "adiabatic electron affinity": 1.67}}, {"species": "CO", "name": "carbon monoxide", "spins": {"CO": "singlet", "CO⁺": "doublet"}, "in_ωB97M-V_eV": {"adiabatic ionisation energy": 14.21}, "notes": ["No form of CO⁻ was found that holds its electron and lies less than 1 eV above CO, in ωB97X-D3(BJ) and without zero-point energy."]}], "thresholds": [{"bond dissociation energy at 0 K": "FeCpCl(CO)2 → FeCpCl(CO) + CO", "eV": {"ωB97M-V": 0.79, "PBE0-D3(BJ)": 0.95, "r²SCAN-D4": 1.47, "B2GP-PLYP-D3(BJ)": 1.5}, "agreement": "They agree on its sign, and span 0.71 eV (90% of ωB97M-V's).", "of_which_eV": {"zero-point": -0.15, "spin–orbit": 0.0}}, {"dissociative ionisation": "e⁻ + FeCpCl(CO)2 → FeCpCl(CO)⁺ + CO + 2 e⁻", "eV": {"ωB97M-V": 8.4, "PBE0-D3(BJ)": 8.42, "r²SCAN-D4": 8.98, "B2GP-PLYP-D3(BJ)": 9.35}, "agreement": "They agree on its sign, and span 0.95 eV (11% of ωB97M-V's).", "of_which_eV": {"zero-point": -0.17, "spin–orbit": 0.0}, "dissociation_energy_of_FeCpCl(CO)2⁺_into_these_in_ωB97M-V_eV": 0.79}, {"dissociative ionisation": "e⁻ + FeCpCl(CO)2 → FeCpCl(CO) + CO⁺ + 2 e⁻", "eV": {"ωB97M-V": 15.01, "PBE0-D3(BJ)": 14.93, "r²SCAN-D4": 15.3, "B2GP-PLYP-D3(BJ)": 15.53}, "agreement": "They agree on its sign, and span 0.60 eV (4% of ωB97M-V's).", "of_which_eV": {"zero-point": -0.14, "spin–orbit": 0.0}, "dissociation_energy_of_FeCpCl(CO)2⁺_into_these_in_ωB97M-V_eV": 7.4}, {"dissociative attachment": "e⁻ + FeCpCl(CO)2 → FeCpCl(CO)⁻ + CO", "eV": {"ωB97M-V": -0.88, "PBE0-D3(BJ)": -0.87, "r²SCAN-D4": -0.22, "B2GP-PLYP-D3(BJ)": 0.21}, "agreement": "They disagree on its sign, and span 1.09 eV (124% of ωB97M-V's).", "of_which_eV": {"zero-point": -0.25, "spin–orbit": 0.0}, "dissociation_energy_of_FeCpCl(CO)2⁻_into_these_in_ωB97M-V_eV": 0.46}, {"ion pair": "e⁻ + FeCpCl(CO)2 → FeCpCl(CO)⁻ + CO⁺ + e⁻", "eV": {"ωB97M-V": 13.34, "PBE0-D3(BJ)": 13.11, "r²SCAN-D4": 13.61, "B2GP-PLYP-D3(BJ)": 14.24}, "agreement": "They agree on its sign, and span 1.13 eV (8% of ωB97M-V's).", "of_which_eV": {"zero-point": -0.24, "spin–orbit": 0.0}}]}], "notes": ["In ωB97M-V the lowest dissociative ionisation here is e⁻ + FeCpCl(CO)2 → FeCpCl(CO)⁺ + CO + 2 e⁻, at 8.40 eV. It's the lowest in the other methods too.", "In ωB97M-V the lowest dissociative attachment here is e⁻ + FeCpCl(CO)2 → FeCpCl(CO)⁻ + CO, at -0.88 eV. Another is lower in r²SCAN-D4 and B2GP-PLYP-D3(BJ)."]}, "structures": [{"species": "FeCpCl(CO)2", "spin": "singlet", "in_ωB97X-D3(BJ)": {"parts": [{"part": "Fe", "count": 1, "Hirshfeld_charge_e": 0.05}, {"part": "Cp", "count": 1, "distances_Å": {"Fe–C": [2.086, 2.086, 2.097, 2.098, 2.113]}, "Hirshfeld_charge_e": 0.16}, {"part": "Cl", "count": 1, "distances_Å": {"Fe–Cl": 2.265}, "Hirshfeld_charge_e": -0.32}, {"part": "CO", "count": 2, "distances_Å": {"Fe–C": 1.803}, "Hirshfeld_charge_e": 0.06}], "angles_degrees": {"C–Fe–C": [96], "C–Fe–Cl": [87], "C–Fe–Cp": [126], "Cl–Fe–Cp": [124]}, "zero_point_energy_eV": 2.862, "atoms_Å": "Fe 0.000 0.000 0.000; C -0.152 2.029 0.458; C 1.132 1.552 0.812; C 0.969 0.510 1.789; C -0.421 0.374 2.037; C -1.126 1.288 1.213; H -0.364 2.811 -0.271; H 2.079 1.904 0.401; H 1.763 -0.068 2.257; H -0.877 -0.387 2.668; H -2.208 1.406 1.166; Cl -0.833 -2.090 0.263; C -1.019 0.131 -1.482; O -1.693 0.222 -2.393; C 1.414 -0.757 -0.825; O 2.321 -1.242 -1.308"}}, {"species": "FeCpCl(CO)2⁺", "spin": "doublet", "⟨S²⟩_in_ωB97M-V": 0.78, "spins_relaxed": ["doublet", "quartet", "sextet"], "starts_relaxed": {"by the learned potential": 78, "by DFT": 5}, "in_ωB97X-D3(BJ)": {"parts": [{"part": "Fe", "count": 1, "Hirshfeld_charge_e": 0.16, "Hirshfeld_spin": 0.91}, {"part": "Cp", "count": 1, "distances_Å": {"Fe–C": [2.081, 2.101, 2.101, 2.116, 2.116]}, "Hirshfeld_charge_e": 0.54, "Hirshfeld_spin": -0.05}, {"part": "Cl", "count": 1, "distances_Å": {"Fe–Cl": 2.141}, "Hirshfeld_charge_e": -0.13, "Hirshfeld_spin": 0.15}, {"part": "CO", "count": 2, "distances_Å": {"Fe–C": 1.894}, "Hirshfeld_charge_e": 0.21, "Hirshfeld_spin": -0.01}], "angles_degrees": {"C–Fe–C": [90], "C–Fe–Cl": [91], "C–Fe–Cp": [124, 125], "Cl–Fe–Cp": [126]}, "zero_point_energy_eV": 2.857, "atoms_Å": "Fe 0.000 0.000 0.000; C 0.877 -1.466 -1.249; C -0.399 -1.903 -0.796; C -1.378 -0.955 -1.232; C -0.693 0.052 -1.983; C 0.696 -0.260 -1.981; H 1.834 -1.940 -1.027; H -0.593 -2.797 -0.201; H -2.453 -1.009 -1.056; H -1.151 0.921 -2.457; H 1.491 0.347 -2.417; Cl 1.848 0.749 0.778; C -0.849 1.659 0.337; O -1.304 2.667 0.536; C -0.515 -0.609 1.719; O -0.764 -0.967 2.753"}}, {"species": "FeCpCl(CO)2⁻", "spin": "doublet", "⟨S²⟩_in_ωB97M-V": 0.79, "spins_relaxed": ["doublet", "quartet"], "electronic_energies_of_other_low_spins_over_this_one_eV": {"quartet": {"ωB97M-V": 0.22, "PBE0-D3(BJ)": 0.2, "r²SCAN-D4": 0.69, "B2GP-PLYP-D3(BJ)": 1.03}}, "starts_relaxed": {"by the learned potential": 52, "by DFT": 5}, "in_ωB97X-D3(BJ)": {"parts": [{"part": "Fe", "count": 1, "Hirshfeld_charge_e": 0.02, "Hirshfeld_spin": 1.01}, {"part": "Cp", "count": 1, "distances_Å": {"Fe–C": [2.164, 2.165, 2.191, 2.193, 2.215]}, "Hirshfeld_charge_e": -0.24, "Hirshfeld_spin": 0.05}, {"part": "Cl", "count": 1, "distances_Å": {"Fe–Cl": 2.671}, "Hirshfeld_charge_e": -0.56, "Hirshfeld_spin": 0.08}, {"part": "CO", "count": 2, "distances_Å": {"Fe–C": 1.771}, "Hirshfeld_charge_e": -0.11, "Hirshfeld_spin": -0.07}], "angles_degrees": {"C–Fe–C": [94], "C–Fe–Cl": [88], "C–Fe–Cp": [129], "Cl–Fe–Cp": [115]}, "zero_point_energy_eV": 2.774, "atoms_Å": "Fe 0.000 0.000 0.000; C -1.102 1.407 1.221; C -0.009 2.109 0.591; C 1.192 1.525 1.033; C 0.852 0.453 1.937; C -0.555 0.440 2.099; H -2.163 1.612 1.078; H -0.103 2.923 -0.130; H 2.198 1.802 0.717; H 1.559 -0.204 2.444; H -1.123 -0.305 2.653; Cl -1.338 -2.256 0.504; C -0.886 0.127 -1.528; O -1.458 0.268 -2.519; C 1.298 -0.992 -0.685; O 2.179 -1.602 -1.109"}}], "notes_on_the_results": {"doubts": ["ωB97M-V lies 0.31 eV outside the other functionals' range for e⁻ + FeCpCl(CO)2 → FeCp(CO)2⁻ + Cl, so the main value is unsure. In smaller compounds of transition metals where it did so, CCSD(T) usually lay towards the others.", "The double hybrid lies 1.53 eV outside the other functionals' range for e⁻ + FeCpCl(CO)2 → FeCp(CO)2⁻ + Cl (and over 0.6 eV for 1 more threshold). Either side may be wrong, as where one determinant describes a species badly.", "In the reference determinant of B2GP-PLYP-D3(BJ), FeCpCl(CO)2⁻ is a mixture of spins (⟨S²⟩ is 1.11, against 0.75 for a pure doublet), which makes B2GP-PLYP-D3(BJ) less sure.", "The methods disagree on the spin of FeCl(CO)2: the doublet is lower in r²SCAN-D4 and B2GP-PLYP-D3(BJ), by up to 0.22 eV. The relaxed FeCl(CO)2 is taken as the quartet in every method.", "In the reference determinant of B2GP-PLYP-D3(BJ), FeCl(CO)2 is a mixture of spins (⟨S²⟩ is 4.12, against 3.75 for a pure quartet), which makes B2GP-PLYP-D3(BJ) less sure.", "In ωB97M-V, FeCl(CO)2⁻ is a mixture of spins (⟨S²⟩ is 2.47, against 2.00 for a pure triplet), and no energy is corrected for that.", "In the reference determinant of B2GP-PLYP-D3(BJ), FeCp(CO)2 is a mixture of spins (⟨S²⟩ is 1.00, against 0.75 for a pure doublet), which makes B2GP-PLYP-D3(BJ) less sure.", "The quintet of FeCpCl(CO) lies too close to its triplet to be sure of its spin.", "In the reference determinant of B2GP-PLYP-D3(BJ), FeCpCl(CO)⁺ is a mixture of spins (⟨S²⟩ is 4.39, against 3.75 for a pure quartet), which makes B2GP-PLYP-D3(BJ) less sure.", "The methods disagree on the spin of FeCpCl(CO)⁻: the doublet is lower in r²SCAN-D4, by up to 0.25 eV. The relaxed FeCpCl(CO)⁻ is taken as the quartet in every method.", "In the reference determinant of B2GP-PLYP-D3(BJ), FeCpCl(CO)⁻ is a mixture of spins (⟨S²⟩ is 4.41, against 3.75 for a pure quartet), which makes B2GP-PLYP-D3(BJ) less sure.", "In the reference determinant of B2GP-PLYP-D3(BJ), FeCpCl(CO)2⁻ at the neutral's structure is a mixture of spins (⟨S²⟩ is 1.06, against 0.75 for a pure doublet), which makes B2GP-PLYP-D3(BJ) less sure."]}, "run_times": ["ωB97X-D3(BJ) relaxations of a neutral species, with its vibrations, and its single points in four functionals and with spin–orbit coupling, and its ions at that structure, its Hartree–Fock orbitals and its dipole in small fields, in PySCF, 3 runs (14 to 16 atoms): 1,937 to 3,949 s each on 8 vCPUs (AMD EPYC).", "search over the ions' shapes, conformers and spins, with the learned potential OrbMol-v2, 5 runs (6 to 16 atoms): 28 to 237 s each on 4 vCPUs (AMD EPYC).", "ωB97X-D3(BJ) relaxations of a cation, with its vibrations, and its single points in four functionals and with spin–orbit coupling, in PySCF, 3 runs (14 to 16 atoms): 3,158 to 4,229 s each on 8 vCPUs (AMD EPYC).", "ωB97X-D3(BJ) relaxations of an anion, with its vibrations, and its single points in four functionals and with spin–orbit coupling, in PySCF, 3 runs (14 to 16 atoms): 2,740 to 4,251 s each on 8 vCPUs (AMD EPYC).", "ωB97X-D3(BJ) relaxations of a neutral species, with its vibrations, and its single points in four functionals and with spin–orbit coupling, and its ions at that structure, its Hartree–Fock orbitals and its dipole in small fields, in PySCF, 4 runs (1 to 10 atoms): 20 to 1,875 s each on 4 vCPUs (AMD EPYC).", "ωB97X-D3(BJ) relaxations of a cation, with its vibrations, and its single points in four functionals and with spin–orbit coupling, in PySCF, 4 runs (1 to 10 atoms): 14 to 1,016 s each on 4 vCPUs (AMD EPYC).", "ωB97X-D3(BJ) relaxations of an anion, with its vibrations, and its single points in four functionals and with spin–orbit coupling, in PySCF, 3 runs (1 to 10 atoms): 13 to 2,266 s each on 4 vCPUs (AMD EPYC).", "ωB97X-D3(BJ) relaxations of an anion, in PySCF (2 atoms): 14 s on 4 vCPUs (AMD EPYC)."]}